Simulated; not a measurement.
{"formula": "MgAg2Au3", "space_group": "Cmmm", "property": "orbital make-up of the electronic states", "method": {"name": "r²SCAN, with Löwdin's projections of the states", "program": "our DFT code", "known_error": "In our tests on 61 crystals, our DFT code and VASP agreed within 0.05 eV on a centre and 1 point on a share nine times in ten, but another choice of orbitals often changes a share by 10 to 60% of itself, and typically moves a centre by 0.1 eV, or by 0.3 for an early metal's d and 0.7 for a metal's p."}, "notes": ["Our DFT code projects the states on free atoms' orbitals, made orthogonal by Löwdin's method, and our own script averages over energy, so counts and shares are approximate.", "A shell's centre is the mean energy of the middle 80% of its filled states, over all its element's atoms, and its marks are the means around their 10% and 90% points. Its count includes its share of the bonds, so a formally empty shell has one too.", "Energies are from the Fermi level, and states are counted down to −12 eV. A shell may have gaps between its marks, so its centre is a mean and needn't be a level. Weight in a distant band can pull a mark far out, and the centre too.", "Densities of states are of both spins, and are converged to about 5%, except beside narrow peaks and in dips. Those at the Fermi level are averaged over about 0.1 eV, so beside a steep edge they take in its tail.", "These states are calculated without spin–orbit coupling, which would split Au 5d."], "caution": "Some of these results are doubtful; see the notes after them.", "structure": {"cell": {"a": 4.165, "b": 12.551, "c": 7.963}, "sites": [["Mg", "4i", 0, 0.3407, 0], ["Ag", "2a", 0, 0, 0], ["Ag", "2d", 0, 0, 0.5], ["Ag", "4j", 0, 0.3316, 0.5], ["Au", "4l", 0, 0.5, 0.2513], ["Au", "8n", 0, 0.1692, 0.2388]], "relaxed_in": "r²SCAN", "starting_structure": "a calculated one from the Alexandria database"}, "values": {"filled_shells": {"Ag 4d": {"electrons_per_atom": 9.9, "centre_eV": -4.74, "lower_mark_eV": -6.3, "upper_mark_eV": -3.2}, "Au 5d": {"electrons_per_atom": 9.8, "centre_eV": -4.64, "lower_mark_eV": -6.3, "upper_mark_eV": -3.0}}, "states_at_the_fermi_level_per_eV_per_atom": 0.27, "mean_states_per_eV_per_atom_in_ranges_from_the_fermi_level": {"−1.5 to 0 eV": 0.26, "−0.3 to 0 eV": 0.27, "0 to 0.3 eV": 0.28, "0 to 1.5 eV": 0.25}, "shares_at_the_fermi_level_percent": {"Au 5d": 13, "Ag 4d": 5, "the rest": 82}, "states_at_the_fermi_level_per_eV_per_atom_of_its_element": {"Ag 4d": 0.042, "Au 5d": 0.07}}, "ground_state": {"method": "r²SCAN", "program": "our DFT code", "energy_above_hull_meV_per_atom": 18, "magnetic_order": "none"}, "notes_on_the_results": {"notes": ["Within 1.5 eV of the Fermi level the density of states, per eV and atom and averaged over about 0.1 eV, is highest (0.28) at +0.25 eV. Within 1.5 eV of the Fermi level it is lowest (0.23) at +1.15 eV.", "The rest of the states lies in shells that aren't named, such as most elements' outer s, or in no orbital, as between the atoms. At the Fermi level it is so large that the named shells are a poor description. Most metals' empty p shells aren't projected on, so their neighbours' counts and shares take in part of that weight."]}, "run_times": {"this_property": ["Our DFT code, r²SCAN single point with density of states (12 atoms, 405 k-points, 2,601-point k-mesh for the density of states): 77 s on 16 vCPUs (Intel Xeon)."]}}